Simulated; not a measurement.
{"series": "Ions by the loss of NH2 from In(NH2)X2, in the gas", "what_changes": "the ligand X", "about": "These values are gathered from the members' own records, and the series may have further members that aren't given here. A pair of members is compared in the methods that have both. The methods disagree on it if two put it in opposite orders, each by more than any stated margin, and it's otherwise too close to tell if one is within that margin. Signs are counted likewise. A percentage is null where the mean size is within the margin. Agreement between methods doesn't show that they're right.", "quantities": [{"quantity": "the threshold at 0 K of dissociative attachment, with the electron on what is lost, in eV", "methods_and_checks": ["A threshold is the least energy that an electron has to bring for the parts at rest, with no barrier or resonance calculated, and a negative one means that the step gives out energy. Single points in PySCF, in a triple-zeta basis with diffuse functions (quadruple zeta for CCSD(T)), on ωB97X-D3(BJ) structures, with a shared spin–orbit shift and, unless the value is vertical, zero-point energy. A member may never have been made. Each ion has the lowest form that any start reached. Other isomers weren't searched for, and may lie lower. Thresholds of attachment aren't checked against measurements."], "members": [{"member": "e⁻ + InH2(NH2) → InH2 + NH2⁻ (X = H)", "ωB97M-V": 2.63, "PBE0-D3(BJ)": 2.62, "r²SCAN-D4": 2.54, "B2GP-PLYP-D3(BJ)": 2.63, "CCSD(T)": 2.6}, {"member": "e⁻ + InMe2(NH2) → InMe2 + NH2⁻ (X = Me)", "ωB97M-V": 2.63, "PBE0-D3(BJ)": 2.6, "r²SCAN-D4": 2.51, "B2GP-PLYP-D3(BJ)": 2.6, "CCSD(T)": 2.59}, {"member": "e⁻ + InF2(NH2) → InF2 + NH2⁻ (X = F)", "ωB97M-V": 2.23, "PBE0-D3(BJ)": 2.21, "r²SCAN-D4": 2.11, "B2GP-PLYP-D3(BJ)": 2.22, "CCSD(T)": 2.24}, {"member": "e⁻ + InCl2(NH2) → InCl2 + NH2⁻ (X = Cl)", "ωB97M-V": 2.28, "PBE0-D3(BJ)": 2.24, "r²SCAN-D4": 2.15, "B2GP-PLYP-D3(BJ)": 2.23, "CCSD(T)": 2.26}, {"member": "e⁻ + In(NH2)(NHtBu)2 → In(NHtBu)2 + NH2⁻ (X = NHtBu, tert-butylamido)", "ωB97M-V": 2.42, "PBE0-D3(BJ)": 2.33, "r²SCAN-D4": 2.18, "B2GP-PLYP-D3(BJ)": 2.34}], "agreement": {"margin": 0.05, "all methods": {"on_each_member's_sign": {"agree": 5, "disagree": 0}, "on_each_pair's_order": {"agree": 7, "disagree": 0, "too_close_to_tell": 3}}, "PBE0-D3(BJ) against ωB97M-V": {"on_each_member's_sign": {"agree": 5, "disagree": 0}, "on_each_pair's_order": {"agree": 8, "disagree": 0, "too_close_to_tell": 2}, "mean_difference": -0.038, "mean_absolute_difference_as_percent_of_the_mean_size": 1.6, "mean_absolute_difference_in_changes_between_members_as_percent_of_their_mean_size": 15.7}, "r²SCAN-D4 against ωB97M-V": {"on_each_member's_sign": {"agree": 5, "disagree": 0}, "on_each_pair's_order": {"agree": 7, "disagree": 0, "too_close_to_tell": 3}, "mean_difference": -0.14, "mean_absolute_difference_as_percent_of_the_mean_size": 5.7, "mean_absolute_difference_in_changes_between_members_as_percent_of_their_mean_size": 27.0}, "B2GP-PLYP-D3(BJ) against ωB97M-V": {"on_each_member's_sign": {"agree": 5, "disagree": 0}, "on_each_pair's_order": {"agree": 8, "disagree": 0, "too_close_to_tell": 2}, "mean_difference": -0.034, "mean_absolute_difference_as_percent_of_the_mean_size": 1.4, "mean_absolute_difference_in_changes_between_members_as_percent_of_their_mean_size": 17.4}, "CCSD(T) against ωB97M-V": {"on_each_member's_sign": {"agree": 4, "disagree": 0}, "on_each_pair's_order": {"agree": 4, "disagree": 0, "too_close_to_tell": 2}, "mean_difference": -0.02, "mean_absolute_difference_as_percent_of_the_mean_size": 1.0, "mean_absolute_difference_in_changes_between_members_as_percent_of_their_mean_size": 10.3}}}, {"quantity": "the threshold at 0 K of dissociative ionisation, in eV", "methods_and_checks": ["A threshold is the least energy that an electron has to bring for the parts at rest, with no barrier or resonance calculated, and a negative one means that the step gives out energy. Single points in PySCF, in a triple-zeta basis with diffuse functions (quadruple zeta for CCSD(T)), on ωB97X-D3(BJ) structures, with a shared spin–orbit shift and, unless the value is vertical, zero-point energy. A member may never have been made. Each ion has the lowest form that any start reached. Other isomers weren't searched for, and may lie lower. The check that follows covers only the members that are marked as within it. On 16 measured thresholds of dissociative ionisation (of halomethanes, three hydrides and three carbonyls), ωB97M-V is off by a mean of 0.25 eV (2.1%), which passes the limit of 3% that was set beforehand, as do its trends."], "members": [{"member": "e⁻ + InH2(NH2) → InH2⁺ + NH2 + 2 e⁻ (X = H)", "ωB97M-V": 9.96, "PBE0-D3(BJ)": 9.86, "r²SCAN-D4": 9.87, "B2GP-PLYP-D3(BJ)": 9.92, "CCSD(T)": 10.0}, {"member": "e⁻ + InMe2(NH2) → InMe2⁺ + NH2 + 2 e⁻ (X = Me)", "ωB97M-V": 9.12, "PBE0-D3(BJ)": 8.95, "r²SCAN-D4": 8.94, "B2GP-PLYP-D3(BJ)": 9.03, "CCSD(T)": 9.17}, {"member": "e⁻ + InF2(NH2) → InF2⁺ + NH2 + 2 e⁻ (X = F)", "ωB97M-V": 11.9, "PBE0-D3(BJ)": 11.79, "r²SCAN-D4": 11.74, "B2GP-PLYP-D3(BJ)": 11.91, "CCSD(T)": 11.96}, {"member": "e⁻ + InCl2(NH2) → InCl2⁺ + NH2 + 2 e⁻ (X = Cl)", "ωB97M-V": 11.04, "PBE0-D3(BJ)": 10.92, "r²SCAN-D4": 10.93, "B2GP-PLYP-D3(BJ)": 11.01, "CCSD(T)": 11.1}, {"member": "e⁻ + In(NH2)(NHtBu)2 → In(NHtBu)2⁺ + NH2 + 2 e⁻ (X = NHtBu, tert-butylamido)", "ωB97M-V": 9.02, "PBE0-D3(BJ)": 8.81, "r²SCAN-D4": 8.74, "B2GP-PLYP-D3(BJ)": 8.91}], "agreement": {"margin": 0.05, "all methods": {"on_each_member's_sign": {"agree": 5, "disagree": 0}, "on_each_pair's_order": {"agree": 10, "disagree": 0}}, "PBE0-D3(BJ) against ωB97M-V": {"on_each_member's_sign": {"agree": 5, "disagree": 0}, "on_each_pair's_order": {"agree": 10, "disagree": 0}, "mean_difference": -0.142, "mean_absolute_difference_as_percent_of_the_mean_size": 1.4, "mean_absolute_difference_in_changes_between_members_as_percent_of_their_mean_size": 3.6}, "r²SCAN-D4 against ωB97M-V": {"on_each_member's_sign": {"agree": 5, "disagree": 0}, "on_each_pair's_order": {"agree": 10, "disagree": 0}, "mean_difference": -0.164, "mean_absolute_difference_as_percent_of_the_mean_size": 1.6, "mean_absolute_difference_in_changes_between_members_as_percent_of_their_mean_size": 5.9}, "B2GP-PLYP-D3(BJ) against ωB97M-V": {"on_each_member's_sign": {"agree": 5, "disagree": 0}, "on_each_pair's_order": {"agree": 10, "disagree": 0}, "mean_difference": -0.052, "mean_absolute_difference_as_percent_of_the_mean_size": 0.5, "mean_absolute_difference_in_changes_between_members_as_percent_of_their_mean_size": 3.9}, "CCSD(T) against ωB97M-V": {"on_each_member's_sign": {"agree": 4, "disagree": 0}, "on_each_pair's_order": {"agree": 6, "disagree": 0}, "mean_difference": 0.0525, "mean_absolute_difference_as_percent_of_the_mean_size": 0.5, "mean_absolute_difference_in_changes_between_members_as_percent_of_their_mean_size": 0.7}}}, {"quantity": "the threshold at 0 K of dissociative attachment, with the electron on what remains, in eV", "methods_and_checks": ["A threshold is the least energy that an electron has to bring for the parts at rest, with no barrier or resonance calculated, and a negative one means that the step gives out energy. Single points in PySCF, in a triple-zeta basis with diffuse functions (quadruple zeta for CCSD(T)), on ωB97X-D3(BJ) structures, with a shared spin–orbit shift and, unless the value is vertical, zero-point energy. A member may never have been made. Each ion has the lowest form that any start reached. Other isomers weren't searched for, and may lie lower. Thresholds of attachment aren't checked against measurements."], "members": [{"member": "e⁻ + InH2(NH2) → InH2⁻ + NH2 (X = H)", "ωB97M-V": 1.94, "PBE0-D3(BJ)": 1.84, "r²SCAN-D4": 1.77, "B2GP-PLYP-D3(BJ)": 1.95, "CCSD(T)": 1.91}, {"member": "e⁻ + InMe2(NH2) → InMe2⁻ + NH2 (X = Me)", "ωB97M-V": 2.07, "PBE0-D3(BJ)": 1.98, "r²SCAN-D4": 1.88, "B2GP-PLYP-D3(BJ)": 2.01, "CCSD(T)": 1.99}, {"member": "e⁻ + InF2(NH2) → InF2⁻ + NH2 (X = F)", "ωB97M-V": -0.26, "PBE0-D3(BJ)": -0.31, "r²SCAN-D4": -0.39, "B2GP-PLYP-D3(BJ)": -0.35, "CCSD(T)": -0.26}, {"member": "e⁻ + InCl2(NH2) → InCl2⁻ + NH2 (X = Cl)", "ωB97M-V": -0.36, "PBE0-D3(BJ)": -0.43, "r²SCAN-D4": -0.51, "B2GP-PLYP-D3(BJ)": -0.47, "CCSD(T)": -0.38}, {"member": "e⁻ + In(NH2)(NHtBu)2 → In(NHtBu)2⁻ + NH2 (X = NHtBu, tert-butylamido)", "ωB97M-V": 1.12, "PBE0-D3(BJ)": 1.04, "r²SCAN-D4": 0.87, "B2GP-PLYP-D3(BJ)": 1.05}], "agreement": {"margin": 0.05, "all methods": {"on_each_member's_sign": {"agree": 5, "disagree": 0}, "on_each_pair's_order": {"agree": 10, "disagree": 0}}, "PBE0-D3(BJ) against ωB97M-V": {"on_each_member's_sign": {"agree": 5, "disagree": 0}, "on_each_pair's_order": {"agree": 10, "disagree": 0}, "mean_difference": -0.078, "mean_absolute_difference_as_percent_of_the_mean_size": 6.8, "mean_absolute_difference_in_changes_between_members_as_percent_of_their_mean_size": 1.7}, "r²SCAN-D4 against ωB97M-V": {"on_each_member's_sign": {"agree": 5, "disagree": 0}, "on_each_pair's_order": {"agree": 10, "disagree": 0}, "mean_difference": -0.178, "mean_absolute_difference_as_percent_of_the_mean_size": 15.5, "mean_absolute_difference_in_changes_between_members_as_percent_of_their_mean_size": 4.0}, "B2GP-PLYP-D3(BJ) against ωB97M-V": {"on_each_member's_sign": {"agree": 5, "disagree": 0}, "on_each_pair's_order": {"agree": 10, "disagree": 0}, "mean_difference": -0.064, "mean_absolute_difference_as_percent_of_the_mean_size": 5.9, "mean_absolute_difference_in_changes_between_members_as_percent_of_their_mean_size": 3.8}, "CCSD(T) against ωB97M-V": {"on_each_member's_sign": {"agree": 4, "disagree": 0}, "on_each_pair's_order": {"agree": 6, "disagree": 0}, "mean_difference": -0.0325, "mean_absolute_difference_as_percent_of_the_mean_size": 2.8, "mean_absolute_difference_in_changes_between_members_as_percent_of_their_mean_size": 2.6}}}]}